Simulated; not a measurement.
{"material": "amorphous Zn₅₈Ga₃₂Si₁₀ oxide", "family": "amorphous oxide semiconductors", "design": {"base": "Zn", "second": "Si", "second_percent": 10, "third": "Ga", "third_percent": 32, "fourth": null, "fourth_percent": 0}, "nominal_atomic_percent": {"Ga": 14.16, "O": 55.75, "Si": 4.42, "Zn": 25.66}, "method": "One cell of this glass, which learned potentials quenched from the melt and DFT then relaxed. One cell's values scatter about the glass's. Springs kept the hot anions from pairing. So fast a quench leaves more disorder than a real glass has, and the composition may really crystallise or unmix. VASP then calculated the cells in r²SCAN+rVV10 at one k-point, without spin. A cell counts as relaxed if no force is over 0.15 eV/Å. A learned potential proposes how the ions follow a strain or a field, and directions in which it slides are pinned. That can leave one cell's modulus a fifth too high. The moduli are Voigt's averages, an upper bound. Neighbours are counted within 1.32 times the cation's usual distance to its three nearest anions, and their means are over the cations. The mean bond length averages each kind of bond's median. The formation energy is from the elements' crystals and molecules, whose runs had their own cutoff and k-meshes, with no correction. The electrons' responses are plain r²SCAN's. The spectrum is of independent electrons on a finer mesh, with the empty bands raised by HSE06's shift. Tauc's line is fitted where α is 30,000 to 200,000 per cm, and no gap is given where it ends well below the cells' lowest transitions. The index is at 633 nm, from ε∞ in a finite field, with that spectrum's dispersion.", "check_against_measurements": {"summary": "Against measurements on dense films and bulk glasses of oxides and oxynitrides, this method's mean error, and its root-mean-square error in a change, were: density 1% low and 5% (45 cases); Young's modulus 18% low and 21% (29 cases); index 1% high and 3% (34 cases); dielectric constant κ 3% low and 37% (76 cases); Tauc gap 13% low and 23% (31 cases, and 1 with no value). Over amorphous materials of all sorts, they were 1% high and 2% for 50 bond lengths, and 1% high and 13% for 53 coordination numbers. No formation energy or thermal conductivity was compared.", "properties": {"density": {"bar": "met", "least_change_taken_as_resolved": "12%"}, "Young's modulus": {"bar": "missed, with an error in a change of 21% (23% among films), against a bar of 11% and 64% for predicting no change", "least_change_taken_as_resolved": "26%"}, "refractive index": {"bar": "missed, with an error in a change of 4.1% among films, against a bar of 3.5% and 19% for predicting no change", "least_change_taken_as_resolved": "7%"}, "dielectric constant κ": {"bar": "missed, with an error in a change of 37% (45% among films), against a bar of 15% and 90% for predicting no change", "least_change_taken_as_resolved": "57%"}, "mean bond length": {"bar": "missed, with an error in a change of 2.7% among films, against a bar of 2% and 22% for predicting no change", "least_change_taken_as_resolved": "4%"}, "mean coordination number": {"bar": "missed, with an error in a change of 13% (15% among films), against a bar of 10% and 69% for predicting no change", "least_change_taken_as_resolved": "17%"}}}, "atoms_in_the_cell": {"Ga": 14, "O": 54, "Si": 4, "Zn": 25}, "density_g_per_cm3": 5.011, "youngs_modulus_gpa": 98.218, "mean_coordination": 4.233, "mean_bond_length_angstrom": 1.914, "formation_energy_ev_per_atom": -1.889, "bulk_modulus_gpa": 91.205, "shear_modulus_gpa": 37.189, "failures": [], "structure_from_the_learned_potential": {"cubic_cell_side_angstrom": 10.635, "positions_angstrom": {"Ga": [[3.822, 4.856, 0.272], [2.823, 7.504, 1.729], [5.723, 6.714, 5.725], [7.566, 8.48, 7.746], [1.554, 1.813, 10.378], [6.89, 8.916, 3.647], [4.199, 8.832, 6.991], [8.367, 6.085, 4.168], [0.02, 7.825, 6.877], [8.885, 0.321, 9.042], [1.324, 10.179, 8.338], [0.567, 0.211, 5.425], [2.208, 7.539, 9.372], [3.519, 2.337, 1.655]], "O": [[5.066, 9.581, 10.352], [7.765, 8.018, 9.511], [10.36, 10.332, 1.749], [9.299, 5.057, 8.856], [1.473, 1.677, 5.971], [5.093, 1.232, 1.908], [0.502, 7.244, 8.627], [0.888, 9.85, 4.004], [2.347, 4.63, 4.719], [7.215, 7.439, 4.706], [10.145, 7.184, 0.71], [2.634, 5.752, 9.455], [2.56, 0.746, 0.92], [3.494, 8.96, 2.661], [4.64, 2.999, 4.685], [3.298, 8.782, 5.344], [2.475, 3.404, 0.254], [6.389, 2.65, 7.753], [6.955, 1.519, 5.114], [1.47, 6.516, 2.437], [10.068, 4.849, 2.08], [0.793, 3.945, 7.208], [10.518, 10.095, 9.479], [4.682, 0.009, 7.218], [3.939, 3.437, 7.679], [4.921, 1.925, 9.827], [9.261, 4.945, 5.325], [4.663, 6.423, 4.153], [4.219, 6.498, 1.118], [7.23, 5.267, 2.975], [0.378, 9.676, 6.841], [5.974, 8.203, 6.907], [2.773, 8.96, 8.314], [5.444, 9.879, 4.222], [0.964, 6.86, 5.725], [4.389, 3.969, 1.865], [7.821, 2.969, 0.505], [3.304, 0.565, 4.012], [6.568, 5.234, 6.449], [9.598, 1.264, 5.356], [3.983, 6.767, 6.804], [5.164, 4.541, 9.555], [9.648, 7.19, 3.275], [7.865, 10.29, 7.663], [7.87, 0.247, 10.627], [8.529, 1.989, 2.985], [9.407, 1.965, 8.422], [8.291, 10.125, 3.928], [10.572, 2.384, 0.381], [1.937, 2.44, 2.812], [2.108, 1.16, 8.754], [2.06, 8.423, 0.318], [6.695, 8.24, 1.983], [8.874, 7.403, 7.0]], "Si": [[5.168, 3.097, 8.738], [10.519, 6.418, 2.097], [8.331, 1.106, 4.331], [3.809, 9.681, 4.114]], "Zn": [[4.154, 10.17, 1.22], [6.854, 9.056, 0.222], [2.262, 2.641, 7.436], [9.048, 3.328, 9.74], [0.797, 3.573, 1.789], [4.441, 0.167, 9.081], [2.627, 2.611, 4.674], [9.162, 6.783, 9.729], [6.444, 0.757, 6.922], [0.172, 9.035, 0.435], [2.804, 6.667, 5.178], [0.683, 5.265, 8.534], [0.577, 4.978, 5.375], [5.803, 6.501, 2.364], [1.464, 0.456, 2.599], [8.103, 3.838, 2.155], [4.077, 4.616, 3.674], [5.295, 1.346, 3.881], [6.427, 1.639, 0.492], [10.149, 2.534, 6.772], [9.166, 1.172, 1.253], [9.909, 9.141, 3.245], [4.027, 5.395, 8.032], [5.933, 3.49, 5.981], [8.419, 5.415, 7.077]]}}, "structure_relaxed_by_dft": {"cubic_cell_side_angstrom": 10.593, "positions_angstrom": {"Ga": [[3.816, 4.825, 0.271], [2.81, 7.454, 1.75], [5.679, 6.688, 5.713], [7.539, 8.443, 7.705], [1.528, 1.797, 10.332], [6.846, 8.889, 3.652], [4.171, 8.82, 6.969], [8.322, 6.037, 4.188], [0.019, 7.788, 6.837], [8.855, 0.331, 8.989], [1.313, 10.15, 8.291], [0.582, 0.204, 5.386], [2.2, 7.519, 9.353], [3.506, 2.302, 1.639]], "O": [[5.029, 9.543, 10.249], [7.733, 7.983, 9.471], [10.296, 10.295, 1.759], [9.285, 5.029, 8.831], [1.493, 1.658, 5.963], [5.081, 1.186, 1.901], [0.493, 7.225, 8.599], [0.905, 9.766, 3.981], [2.35, 4.601, 4.685], [7.176, 7.411, 4.702], [10.098, 7.156, 0.718], [2.617, 5.721, 9.423], [2.55, 0.721, 0.903], [3.486, 8.917, 2.659], [4.638, 2.983, 4.663], [3.248, 8.757, 5.335], [2.447, 3.399, 0.251], [6.423, 2.635, 7.755], [6.938, 1.543, 5.116], [1.456, 6.449, 2.436], [9.994, 4.815, 2.075], [0.833, 3.936, 7.187], [10.489, 10.081, 9.461], [4.63, 0.053, 7.174], [3.978, 3.433, 7.631], [4.879, 1.943, 9.806], [9.225, 4.867, 5.319], [4.626, 6.418, 4.123], [4.211, 6.47, 1.109], [7.174, 5.243, 2.978], [0.352, 9.64, 6.809], [5.937, 8.19, 6.885], [2.761, 8.937, 8.288], [5.406, 9.856, 4.239], [0.943, 6.823, 5.667], [4.394, 3.928, 1.854], [7.748, 2.977, 0.484], [3.261, 0.577, 3.98], [6.541, 5.205, 6.424], [9.59, 1.283, 5.304], [3.951, 6.746, 6.774], [5.175, 4.552, 9.517], [9.593, 7.151, 3.279], [7.856, 10.252, 7.595], [7.835, 0.249, 10.572], [8.467, 1.989, 2.959], [9.404, 1.969, 8.373], [8.25, 10.095, 3.93], [10.509, 2.379, 0.381], [1.916, 2.426, 2.792], [2.151, 1.148, 8.72], [2.057, 8.401, 0.346], [6.647, 8.242, 1.972], [8.833, 7.351, 6.951]], "Si": [[5.19, 3.099, 8.714], [10.458, 6.379, 2.1], [8.3, 1.121, 4.317], [3.771, 9.652, 4.108]], "Zn": [[4.146, 10.083, 1.198], [6.812, 9.03, 0.204], [2.304, 2.637, 7.401], [9.007, 3.314, 9.703], [0.794, 3.572, 1.774], [4.312, 0.212, 9.044], [2.633, 2.583, 4.648], [9.154, 6.773, 9.667], [6.407, 0.748, 6.913], [0.166, 9.004, 0.449], [2.779, 6.639, 5.141], [0.71, 5.23, 8.536], [0.583, 4.93, 5.346], [5.787, 6.493, 2.343], [1.445, 0.44, 2.578], [8.051, 3.823, 2.141], [4.087, 4.597, 3.652], [5.297, 1.345, 3.858], [6.395, 1.615, 0.486], [10.14, 2.541, 6.725], [9.116, 1.174, 1.243], [9.854, 9.091, 3.249], [4.036, 5.389, 8.009], [5.951, 3.445, 5.952], [8.387, 5.363, 7.074]]}}, "run_times": ["melt and quench on the learned potential PET-MAD-S 1.6 (with VASP's single points, to correct its pressure), 6 runs (97 to 102 atoms): 1,619 to 3,594 s each on 16 vCPUs (AMD EPYC, Intel Xeon).", "r²SCAN+rVV10 relaxation in VASP, 6 runs (97 to 102 atoms): 528 to 2,236 s each on 16 vCPUs (AMD EPYC, Intel Xeon).", "r²SCAN response to a field in VASP, 4 runs (97 to 102 atoms): 1,710 to 3,221 s each on 16 vCPUs (AMD EPYC, Intel Xeon).", "r²SCAN+rVV10 force constants in VASP, 4 runs (97 to 102 atoms): 1,408 to 2,446 s each on 16 vCPUs (AMD EPYC, Intel Xeon).", "r²SCAN+rVV10 elastic constants in VASP, 6 runs (97 to 102 atoms): 1,789 to 2,337 s each on 16 vCPUs (AMD EPYC, Intel Xeon).", "HSE06 levels in VASP, 4 runs (97 to 102 atoms): 228 to 417 s each on 16 vCPUs (AMD EPYC, Intel Xeon).", "r²SCAN optical spectrum in VASP, 4 runs (97 to 102 atoms): 1,136 to 1,701 s each on 16 vCPUs (AMD EPYC, Intel Xeon)."]}